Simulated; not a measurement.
{"property": "hyperfine couplings of a paramagnetic defect, as ESR and ENDOR would see them", "host": "β-Si₃N₄", "formula": "Si3N4", "defect": "Pd on a site of Si", "symbol": "Pd_Si", "charge": 1, "spin_S": "1/2", "method": "Every coupling is calculated by DFT, and not measured, in the plane-wave PAW program VASP 6.6.1 (a patched build), with the tensors as in Szász, Hornos, Marsman and Gali (Phys. Rev. B 88, 075202). Each is under its method's name: the screened hybrid HSE06; DD-PBE0, an unscreened hybrid with a share of 1/ε∞ = 0.248 of exact exchange (with ε∞ from r²SCAN in our DFT code); the meta-GGA r²SCAN; or the GGA PBEsol. With less exact exchange a trapped carrier tends to spread further. The cell has 168 sites, on r²SCAN's lattice from our DFT code, with the Γ point alone, a cutoff of 400 eV and the PAW files N, Pd_sv_GW and Si_GW. The starting structure and the spin came from an earlier search over sites, shapes and spins, in r²SCAN and HSE06 in our DFT code. HSE06 relaxed it at that spin, aiming at forces under 0.05 eV/Å. Each method was then made self-consistent at that one structure and spin, from HSE06's orbitals. The contact term includes VASP's perturbative term for the core's polarisation at N and Pd, which VASP finds with a GGA's potential in every method. It leaves out the frozen core's polarisation at Si. No quadrupole coupling is given for Pd, as the field gradient there depends too much on the PAW file or on spin–orbit coupling. The calculation is scalar-relativistic, with no spin–orbit coupling, and so has no g shift and no orbital term. It has no vibrations either. Nuclear spins, moments and abundances are from EasySpin's table, after Stone (IAEA INDC(NDS)-0658 and 0650).", "lab_check": "For transition-metal guests' own nuclei, the method missed its check against 28 measured couplings: HSE06's median error in a coupling's size was 39%, with 8 within 30%. DD-PBE0's was 39%, r²SCAN's 51% and PBEsol's 48%. Even the 16 d³ and d⁵ ions of V to Fe, which have little orbital moment, were all too small in size in HSE06, by 30 to 57%. The 5 d⁷ and d⁸ ions of Co, Ni and Cu, whose orbital term is left out, were all too large, by 15 to 216%. For nuclei other than transition-metal guests' own, the method passed its check against 73 measured couplings of 45 centres: HSE06's median error in a coupling's size was 7%, with 65 within 30%. DD-PBE0's was 7%, r²SCAN's 10% and PBEsol's 19%. HSE06's median error in 16 measured quadrupole couplings' sizes was 8%, and 58 of 71 centres had the point group of their source's model. Signs weren't checked, and many of the measured values were read from abstracts or from others' tables. Another 8 measured centres have no finished calculation.", "known_error": "In tests in HSE06 on a few centres, the largest coupling of the atom with the most spin changed by up to 7% in a cell twice as large (5 centres, in SiC, AlN, Si₃N₄ and HfO₂), by up to 3% with a higher cutoff and finer grids (9 centres), and by under 1% when relaxed further (10). In the first two of those tests, weaker couplings changed by up to 11% and 6%. All of those were at the Γ point. For five more centres in smaller cells of InGaZnO₄, In₂O₃ and ZnO, three of them at a mean-value point, the higher cutoff and finer grids changed none by over 4%. In narrower gaps the spin reaches further, and the errors are larger: for Se⁺ in Si, in PBEsol, 512 sites on a mesh changed the nearest Si's coupling by about 20%, and a weaker one by over a factor of two. Each PAW file was tested on a few small radicals or free ions, against all-electron X2C in PySCF in the same functional, with the coupling's operator by our own code. Each isotope below has VASP's error in a for the worst test with s-like spin, and for the worst with pure p or d spin, whose a comes from polarisation alone, where there was such a test. Those errors are percentages of the all-electron HSE06 value, and a positive one lies on the side away from zero. With p or d spin, much of r²SCAN's and PBEsol's difference from HSE06 in a is this error in the core's treatment, so b and the atoms' spins compare the functionals more fairly. The field gradients weren't tested in that way. Quadrupole couplings of B, Zn, Ga, Ge and In may be somewhat off. Searching 47 defects again, with three times the random moves, found a state that was over 0.1 eV lower at 5 of their 154 stable charges (3%), all in oxides.", "definitions": "Couplings are for H = S·A·I, with the state's whole spin S, and include the sign of the isotope's magnetic moment. The isotropic part a is the contact term. The axial part b is half of the dipolar principal value of largest size, so an axial tensor has a + 2b along its axis and a − b across it. At g = 2, 28.0 MHz splits a line by 1 mT. Vzz is the electric field gradient's principal value of largest size, and η is |Vxx − Vyy|/|Vzz|. In the methods other than HSE06, b and Vzz are from the principal values whose axes lie nearest to HSE06's. An atom's spin is the net spin, in electrons, of all the space that is nearer to it than to any other atom, so a vacancy's is shared among its neighbours. The parts by angular momentum are those within its PAW sphere, which misses much of a diffuse orbital and can take in some of a neighbour's. Places are in Å from the defect's middle. They and the axes are in the Cartesian frame of the primitive cell below. A small v is a vacancy.", "notes": ["Spin lies in the d shell of Pd. Except in high-spin d⁵ and octahedral d³, the missing orbital term can change its couplings by up to a factor of three, or even their sign."], "structure_in_HSE06": {"in_words": "One Pd lies on a 4-fold site of Si, with 4 N at 1.83 to 1.98 Å.", "atoms_as_element_x_y_z_spin": ["Pd 0.00 0.00 0.00 0.34", "N 0.48 1.77 0.00 0.03", "N -0.64 -0.94 1.59 0.17", "N -0.64 -0.94 -1.59 0.17", "N 1.82 -0.79 0.00 0.13"]}, "spin_on_all_atoms_by_element": {"HSE06": {"N": 0.64, "Pd": 0.34, "Si": 0.03}, "DD-PBE0": {"N": 0.63, "Pd": 0.34, "Si": 0.03}, "r²SCAN": {"N": 0.63, "Pd": 0.34, "Si": 0.03}, "PBEsol": {"N": 0.63, "Pd": 0.33, "Si": 0.04}}, "isotopes": {"¹⁰⁵Pd": {"I": "5/2", "γ/2π_MHz/T": -1.959, "Q_barn": 0.66, "natural_abundance_percent": 22.33, "tests_on_radicals": {"with pure d spin": {"all_electron_a_in_HSE06_MHz": 134, "VASP's_error_percent": {"HSE06": 2, "r²SCAN": 11, "PBEsol": 0}}}}, "¹⁴N": {"I": "1", "γ/2π_MHz/T": 3.078, "Q_barn": 0.02044, "natural_abundance_percent": 99.632, "tests_on_radicals": {"with s-like spin": {"all_electron_a_in_HSE06_MHz": 127, "VASP's_error_percent": {"HSE06": 2, "r²SCAN": 13, "PBEsol": 5}}, "with pure p spin": {"all_electron_a_in_HSE06_MHz": 26.2, "VASP's_error_percent": {"HSE06": 6, "r²SCAN": 67, "PBEsol": 22}}, "VASP's_error_in_b_in_HSE06_percent": 3}}, "²⁹Si": {"I": "1/2", "γ/2π_MHz/T": -8.465, "natural_abundance_percent": 4.6832, "tests_on_radicals": {"with s-like spin": {"all_electron_a_in_HSE06_MHz": -416, "VASP's_error_percent": {"HSE06": 1, "r²SCAN": -5, "PBEsol": 2}}, "with pure p spin": {"all_electron_a_in_HSE06_MHz": -145, "VASP's_error_percent": {"HSE06": 3, "r²SCAN": -15, "PBEsol": 8}}, "VASP's_error_in_b_in_HSE06_percent": -1}}}, "about_the_shells": "No symmetry was imposed on the runs. The approximate point group has those of the crystal's operations that keep the nearby atoms within 0.07 Å (0.2 Å in a flexible network, if its bonds match), and the main spins and their couplings within 15%, in HSE06 or on a mesh if one was run. Spins and tensors are averaged over it, since the supercell and its k-point often have less symmetry than the defect. Where they split like nuclei by more than that, the group found is too low. A shell is the nuclei of one element that lie about as far from the defect's middle and whose principal values match within about 5% of the largest, by symmetry or by chance. Its values are their mean, and its place, neighbours and axis are those of one of them. Only the defect's own atoms, those with the most spin and the most strongly coupled are given, and none that lies nearly as close to the defect's image in the next cell. The values are for one frozen structure, whose spin can be gathered on fewer atoms than ESR finds. A real centre that hops or tunnels between like distortions shows their average, and one on another of the host's sites may differ.", "approximate_point_group": "Cs", "shells": [{"nucleus": "¹⁰⁵Pd", "count": 1, "role": "the defect's own and the one with the most spin in HSE06", "place_Å": "0.00 0.00 0.00", "neighbours": "4 N at 1.83 to 1.98 Å", "spin_on_each_atom": {"HSE06": 0.338, "DD-PBE0": 0.338, "r²SCAN": 0.345, "PBEsol": 0.326}, "spin_in_its_sphere_in_HSE06": {"s": -0.003, "p": 0.041, "d": 0.27, "f": 0.002}, "isotropic_a_MHz": {"HSE06": 58.9, "DD-PBE0": 60.5, "r²SCAN": 51.3, "PBEsol": 30.5}, "core's_part_of_a_in_HSE06_MHz": 12.3, "axial_b_MHz": {"HSE06": 18.8, "DD-PBE0": 18.9, "r²SCAN": 15.0, "PBEsol": 13.4}, "principal_values_in_HSE06_MHz": [96.6, 45.7, 34.5], "axis_of_b_in_HSE06": "0.97 -0.26 0.00"}, {"nucleus": "¹⁴N", "count": 1, "place_Å": "0.48 1.77 0.00", "from_the_nearest_atom_with_the_most_spin_Å": 1.83, "neighbours": "2 Si at 1.75 Å and 1 Pd at 1.83 Å", "spin_on_each_atom": {"HSE06": 0.032, "DD-PBE0": 0.029, "r²SCAN": 0.047, "PBEsol": 0.077}, "spin_in_its_sphere_in_HSE06": {"s": 0.003, "p": 0.017}, "isotropic_a_MHz": {"HSE06": 9.89, "DD-PBE0": 9.57, "r²SCAN": 10.4, "PBEsol": 8.43}, "core's_part_of_a_in_HSE06_MHz": -1.32, "axial_b_MHz": {"HSE06": 11.8, "DD-PBE0": 11.9, "r²SCAN": 9.27, "PBEsol": 6.12}, "principal_values_in_HSE06_MHz": [33.4, -11.9, 8.17], "quadrupole_coupling_eQVzz/h_MHz": {"HSE06": -1.7, "DD-PBE0": -1.7, "r²SCAN": -1.52, "PBEsol": -1.43}, "η_in_HSE06": 0.87}, {"nucleus": "¹⁴N", "count": 2, "place_Å": "-0.64 -0.94 -1.59", "from_the_nearest_atom_with_the_most_spin_Å": 1.96, "neighbours": "2 Si at 1.72 to 1.74 Å and 1 Pd at 1.96 Å", "spin_on_each_atom": {"HSE06": 0.171, "DD-PBE0": 0.173, "r²SCAN": 0.147, "PBEsol": 0.121}, "spin_in_its_sphere_in_HSE06": {"s": 0.004, "p": 0.118}, "isotropic_a_MHz": {"HSE06": 6.25, "DD-PBE0": 6.32, "r²SCAN": 10.2, "PBEsol": 4.83}, "core's_part_of_a_in_HSE06_MHz": -9.06, "axial_b_MHz": {"HSE06": 11.1, "DD-PBE0": 11.2, "r²SCAN": 9.72, "PBEsol": 6.8}, "principal_values_in_HSE06_MHz": [28.5, -7.7, -2.07], "axis_of_b_in_HSE06": "0.11 0.81 0.58", "quadrupole_coupling_eQVzz/h_MHz": {"HSE06": 3.9, "DD-PBE0": 3.9, "r²SCAN": 3.45, "PBEsol": 3.12}, "η_in_HSE06": 0.74}, {"nucleus": "¹⁴N", "count": 1, "place_Å": "1.82 -0.79 0.00", "from_the_nearest_atom_with_the_most_spin_Å": 1.98, "neighbours": "2 Si at 1.75 Å and 1 Pd at 1.98 Å", "spin_on_each_atom": {"HSE06": 0.132, "DD-PBE0": 0.132, "r²SCAN": 0.142, "PBEsol": 0.155}, "spin_in_its_sphere_in_HSE06": {"s": 0.003, "p": 0.092}, "isotropic_a_MHz": {"HSE06": 2.51, "DD-PBE0": 2.35, "r²SCAN": 7.22, "PBEsol": 3.56}, "core's_part_of_a_in_HSE06_MHz": -7.27, "axial_b_MHz": {"HSE06": 8.6, "DD-PBE0": 8.59, "r²SCAN": 8.67, "PBEsol": 8.32}, "principal_values_in_HSE06_MHz": [19.7, -7.76, -4.42], "axis_of_b_in_HSE06": "0.81 0.59 0.00", "quadrupole_coupling_eQVzz/h_MHz": {"HSE06": 4.09, "DD-PBE0": 4.09, "r²SCAN": 3.76, "PBEsol": 3.42}, "η_in_HSE06": 0.78}, {"nucleus": "²⁹Si", "count": 2, "place_Å": "-2.11 -1.82 1.47", "from_the_nearest_atom_with_the_most_spin_Å": 3.15, "neighbours": "4 N at 1.72 to 1.73 Å", "spin_on_each_atom": {"HSE06": 0.005, "DD-PBE0": 0.005, "r²SCAN": 0.005, "PBEsol": 0.006}, "spin_in_its_sphere_in_HSE06": {"s": 0.001, "p": 0.001, "d": 0.004}, "isotropic_a_MHz": {"HSE06": -5.83, "DD-PBE0": -5.84, "r²SCAN": -7.38, "PBEsol": -10.5}, "axial_b_MHz": {"HSE06": -1.4, "DD-PBE0": -1.42, "r²SCAN": -1.22, "PBEsol": -1.13}, "principal_values_in_HSE06_MHz": [-8.64, -4.68, -4.18], "axis_of_b_in_HSE06": "0.94 0.35 0.07"}, {"nucleus": "¹⁴N", "count": 1, "place_Å": "1.88 3.97 0.00", "from_the_nearest_atom_with_the_most_spin_Å": 4.39, "neighbours": "3 Si at 1.71 to 1.73 Å", "spin_on_each_atom": {"HSE06": 0.032, "DD-PBE0": 0.032, "r²SCAN": 0.033, "PBEsol": 0.03}, "spin_in_its_sphere_in_HSE06": {"s": 0.002, "p": 0.023}, "isotropic_a_MHz": {"HSE06": 4.58, "DD-PBE0": 4.57, "r²SCAN": 4.9, "PBEsol": 3.25}, "core's_part_of_a_in_HSE06_MHz": -1.75, "axial_b_MHz": {"HSE06": 1.83, "DD-PBE0": 1.81, "r²SCAN": 1.82, "PBEsol": 1.56}, "principal_values_in_HSE06_MHz": [8.24, 2.82, 2.68], "axis_of_b_in_HSE06": "0.80 0.60 0.00", "quadrupole_coupling_eQVzz/h_MHz": {"HSE06": -2.0, "DD-PBE0": -2.01, "r²SCAN": -1.88, "PBEsol": -1.82}, "η_in_HSE06": 0.19}, {"nucleus": "²⁹Si", "count": 1, "place_Å": "2.15 2.28 0.00", "from_the_nearest_atom_with_the_most_spin_Å": 3.13, "neighbours": "4 N at 1.71 to 1.75 Å", "spin_on_each_atom": {"HSE06": 0.002, "DD-PBE0": 0.002, "r²SCAN": 0.003, "PBEsol": 0.004}, "spin_in_its_sphere_in_HSE06": {"s": 0.001, "p": 0.003, "d": 0.001}, "isotropic_a_MHz": {"HSE06": -5.28, "DD-PBE0": -5.53, "r²SCAN": -5.94, "PBEsol": -5.23}, "axial_b_MHz": {"HSE06": -1.41, "DD-PBE0": -1.42, "r²SCAN": -1.28, "PBEsol": -1.18}, "principal_values_in_HSE06_MHz": [-8.09, -3.97, -3.77], "axis_of_b_in_HSE06": "0.97 0.25 0.00"}, {"nucleus": "¹⁴N", "count": 2, "place_Å": "-2.06 -2.73 2.94", "from_the_nearest_atom_with_the_most_spin_Å": 4.51, "neighbours": "3 Si at 1.73 to 1.74 Å", "spin_on_each_atom": {"HSE06": 0.035, "DD-PBE0": 0.035, "r²SCAN": 0.037, "PBEsol": 0.032}, "spin_in_its_sphere_in_HSE06": {"s": 0.002, "p": 0.025}, "isotropic_a_MHz": {"HSE06": 3.96, "DD-PBE0": 3.98, "r²SCAN": 4.71, "PBEsol": 3.15}, "core's_part_of_a_in_HSE06_MHz": -1.92, "axial_b_MHz": {"HSE06": 2.01, "DD-PBE0": 2.0, "r²SCAN": 2.07, "PBEsol": 1.7}, "principal_values_in_HSE06_MHz": [7.98, 1.98, 1.91], "axis_of_b_in_HSE06": "0.80 0.42 -0.43", "quadrupole_coupling_eQVzz/h_MHz": {"HSE06": -2.12, "DD-PBE0": -2.14, "r²SCAN": -1.97, "PBEsol": -1.85}, "η_in_HSE06": 0.19}], "agreement_between_methods": {"about": "Each is against HSE06. The overlap is 1 − Σ|s − s′|/Σ(|s| + |s′|) over all atoms, and is 1 where their spins are the same. The counts and the mean are over the shells above that have a principal value of 5 MHz or more in HSE06, and the mean is of the changes' sizes, in the principal value whose axis lies nearest to that of HSE06's largest. DD-PBE0 has nearly HSE06's share of exact exchange in this host, so their agreement is little test.", "DD-PBE0": {"overlap_of_the_atoms'_spins": 0.99, "shells_with_the_same_sign_of_a": "8 of 8", "same_strongest_shell": true, "mean_change_in_the_largest_principal_value_percent": 1}, "r²SCAN": {"overlap_of_the_atoms'_spins": 0.95, "shells_with_the_same_sign_of_a": "8 of 8", "same_strongest_shell": true, "mean_change_in_the_largest_principal_value_percent": 11}, "PBEsol": {"overlap_of_the_atoms'_spins": 0.88, "shells_with_the_same_sign_of_a": "8 of 8", "same_strongest_shell": true, "mean_change_in_the_largest_principal_value_percent": 26}}, "host_crystal": {"space_group": "P6_3/m", "primitive_cell_Å": ["0.0000 0.0000 -2.9061", "3.8027 -6.5865 0.0000", "-7.6055 0.0000 0.0000"], "supercell_matrix": [[0, 2, 1], [0, 1, -1], [-4, -1, 0]], "nearest_image_Å": 13.2}, "run_times": ["a rough start in PBEsol or PBEsol+U, an HSE06 relaxation, and the couplings in HSE06 and then in the three other methods, in VASP (168 atoms): 6,834 s on 16 vCPUs (AMD EPYC)."]}